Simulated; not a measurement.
{"formula": "BaSbO(BO3)", "space_group": "Pnma", "property": "point defect", "of": {"defect": "N on O's site", "site": ["O", "8d", 0.2061, 0.5101, 0.3856]}, "method": {"name": "DD-RSH-CAM supercell at one k-point, with the atoms held where r²SCAN left them after a search in PBEsol, and corrected for its size", "program": "VASP 6.6.1, with our DFT code for the band gap and the permittivities, and pydefect 0.10.1 for the correction", "known_error": "Four deep acceptors' levels were 0.4 to 1.2 eV deeper than measured."}, "notes": ["VASP then ran DD-RSH-CAM on four of the defect's structures and on the perfect cell, with the atoms held. Those are the states that were stable in r²SCAN or might become so, and the hybrid hasn't tested any other charge. The valence-band top is the perfect cell's highest level, moved by r²SCAN's step from its k-point to the true top, and the gap of 6.1 eV is DD-RSH-CAM's by our DFT code. These values leave out spin–orbit coupling, which narrows the ground state's gap by 0.02 eV. DD-RSH-CAM's share of exact exchange falls from 100% at short range to 28% at long range, which is the inverse of the crystal's electronic permittivity, and is half way between at 0.4 Å.", "Only the nearest neighbours are listed, so longer bonds may be left out.", "The remaining notes are on the crystal's structure and ground state.", "The gap in r²SCAN is typically 20 to 30% too narrow, by our tests."], "caution": "Some of these results are doubtful; see the notes after them.", "values": {"host_band_gap_eV": 6.09, "stable_charges": [1, 0, -1], "transition_levels": [{"charges": "+1/0", "above_valence_band_eV": 1.9, "below_conduction_band_eV": 4.19}, {"charges": "0/-1", "above_valence_band_eV": 2.33, "below_conduction_band_eV": 3.76}]}, "structure": {"cell": {"a": 8.662, "b": 5.076, "c": 9.824}, "sites": [["Ba", "4c", 0.0063, 0.25, 0.1883], ["Sb", "4c", 0.1964, 0.25, 0.5523], ["B", "4c", 0.298, 0.25, 0.9511], ["O", "4c", 0.3036, 0.25, 0.0908], ["O", "4c", 0.4132, 0.25, 0.5802], ["O", "8d", 0.2061, 0.5101, 0.3856]], "relaxed_in": "r²SCAN", "starting_structure": "a guess, made by putting other elements into another crystal's structure, and relaxing or resizing it with learned potentials"}, "ground_state": {"method": "r²SCAN", "program": "our DFT code", "energy_above_hull_meV_per_atom": 0, "magnetic_order": "none"}, "notes_on_the_results": {"notes": ["Charges from +1 to −1 were calculated, in a supercell of 56 atoms whose images lie 10.0 Å apart. There, at one mean-value k-point, away from Γ, VASP relaxed eleven defect structures with PBEsol, and then, with r²SCAN, the best at each charge that the defect held. A relaxation stops, often at its first step in the second functional, once it is predicted to gain under 4 meV more in the first or 8 meV in the second, and that gain is counted. One that runs out of steps may have up to 50 meV left. The size correction (after Kumagai and Oba) uses a static permittivity of 7 to over 200 by axis. Of three sites it is on the one that is lowest at a charge of −1, by 0.18 and 0.71 eV in PBEsol. Its other charges were started only there, and on another site its levels may differ.", "As the Fermi level rises through the gap, the defect's charge goes from +1 to 0, then −1. (+1/0) lies 1.90 eV above the valence-band top and 4.19 eV below the conduction-band bottom. (0/−1) lies 2.33 eV above the valence-band top and 3.76 eV below the conduction-band bottom.", "Counting from the valence-band top, the study from r²SCAN's energies, in HSE06's gap of 4.8 eV, has (+1/0) unsettled at 0.59 eV; (0/−1) at 1.79 eV. That puts (0/−1) 3.04 eV below HSE06's conduction-band bottom. That study's energy at a charge of 0 isn't plain r²SCAN's, whose self-interaction tends to spread a carrier. The trapped hole's energy is taken from its orbital, as calculated in the same structure without that carrier.", "At a charge of −1, it has 1 B at 1.40 Å and 1 Sb at 2.02 Å, where O had 1 B at 1.38 Å and 1 Sb at 2.10 Å. At a charge of 0, with one unpaired electron and 50% of the atoms' spin on one N, it has 1 B at 1.41 Å and 1 Sb at 2.02 Å, where O had 1 B at 1.38 Å and 1 Sb at 2.10 Å. At a charge of +1, it has 1 B at 1.44 Å and 1 Sb at 1.94 Å, where O had 1 B at 1.38 Å and 1 Sb at 2.10 Å, and lies 0.4 Å off the site.", "At a charge of 0, DD-RSH-CAM leaves a force of 1.2 eV/Å, net of any in the perfect cell, on an atom, so that state might gain up to some tenths of an eV by relaxing. With self-interaction taken out, the study in r²SCAN traps a hole 1.79 eV from the valence-band top, at a charge of 0. Methods can differ by half an eV or more on such a carrier, even on one structure.", "In the study in r²SCAN, the last hole at a charge of +1 is bound hardly more deeply, if at all, than one that traps itself in the perfect crystal, which gains 1.02 eV with its self-interaction avoided. So it may belong or pass to the host, and that charge may not be stable. In our tests on nine oxides of Zn, Cd or main-group metals, DD-RSH-CAM's gap was always wider than the measured one, by 0.7 eV on average. So this gap may be too wide, and levels may lie nearer one edge or both than is given."]}, "run_times": {"this_property": ["Our DFT code, r²SCAN DFPT permittivity and Born charges with their ground state (28 atoms, 24 k-points, further k-points of its own for the field's response): 21 s on 16 vCPUs (AMD EPYC).", "Our DFT code, RPA@r²SCAN dielectric matrix at one q-point with its ground state (28 atoms, 2 k-points, 1,802 empty bands, 150 eV screening cutoff): 92 s on 16 vCPUs (Intel Xeon).", "Our DFT code, DD-RSH-CAM single point (28 atoms, 18 k-points): 2.4 min on 16 vCPUs (Intel Xeon).", "Our DFT code, DD-RSH-CAM's screened stand-in single point with band energies (28 atoms, 18 k-points, bands at 3 k-points): 4.2 min on 16 vCPUs (Intel Xeon).", "Our DFT code, r²SCAN single point (28 atoms, 24 k-points): 21 s on 4 vCPUs (Intel Xeon).", "Our DFT code, HSE06 single point with band energies (28 atoms, 18 k-points, bands at 3 k-points): 99 s on 16 vCPUs (Intel Xeon).", "Our DFT code, r²SCAN single point with band energies (28 atoms, 54 k-points, bands at 4 k-points): 33 s on 4 vCPUs (Intel Xeon).", "Our DFT code, r²SCAN DFPT Γ-point phonons, permittivity and Born charges with their ground state (28 atoms, 24 k-points, further k-points of its own for the field's response): 96 s on 16 vCPUs (Intel Xeon).", "pydefect, finite-size charge corrections, 20 runs: 2 to 7 s each on 4 vCPUs, summing to 81 s.", "Its runs, timed or not, include those on the perfect crystal, and the semilocal search for the defect's structures."]}}